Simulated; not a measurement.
{"reaction": "[Ge(OH)₄] + C₆H₆O ⇌ [Ge(C₆H₅O)(OH)₃(H₂O)]", "what": "Exchange of hydroxide, oxide or water for C₆H₆O, to give Ge(IV) with 1 × phenolate, at a net charge of 0", "ligand": {"name": "phenolate", "as_a_neutral_molecule": "C₆H₆O", "SMILES_without_its_movable_protons,_and_with_its_donors_numbered": "[O-:1]c1ccccc1"}, "about": "An equilibrium in water at 25 °C and infinite dilution, of the sort that decides what wet etches, cleans and polishes dissolve and keep in solution. A complex here has one central atom, and is given in its lowest form found, with whatever number of bound waters that has. Ions and ligands are crossed to fill series, so many of these species would really precipitate, polymerise or react further, or form too slowly to be seen, and none of that is considered.", "series": ["Exchange of hydroxide, oxide or water for C₆H₆O, to give M(IV) with 1 × phenolate, at a net charge of 0", "Exchange of hydroxide, oxide or water for L, with a charge of 0, to give Ge(IV) with 1 × L, at a net charge of 0", "Exchange of hydroxide, oxide or water for C₆H₆O, to give Ge(IV) with n × phenolate, at a net charge of 0", "Exchange of hydroxide, oxide or water for C₆H₆O, to give Ge(IV) with 1 × phenolate, at a net charge of q"], "method": {"solvent": "There are two models of the water, both inside a continuum. The fuller one gives each solute 12 explicit outer waters, beyond any that are bound to its centre. The other has no outer waters. The continuum has no hydrogen bonds, and hydrates small or highly charged ions too weakly, so without outer waters a reaction that neutralises charge is often too favourable by many powers of ten.", "structures": "The learned potential OrbMol-v2, with a cheap continuum and corrections from DFT, searched the number of bound waters, the donors, the protons' places, the shape and the conformation. The lowest forms were then relaxed in B3LYP-D4 by PySCF, in C-PCM water with SMD's radii, with def2-SVP on H to F, def2-TZVP on heavier atoms (less the main groups' f functions), and diffuse functions on N, chalcogens and halogens. They were ranked by their free energy in ωB97M-V, the main method, less 8 kJ/mol for each bound water, which is our estimate of its gain from outer waters. The lowest was given outer waters, as were any close second and any likely form with one or two more bound waters, which may last only among outer ones. The lowest of those was then taken, by that method and the potential's vibrations, or by DFT's own where those were in doubt. It's used in every method. The model with no outer waters uses the form from which that cluster was begun, which needn't be its own lowest. Except under its clusters, a species is described below as it is with no outer waters.", "outer_waters": "The learned potential searched about 250 arrangements of the outer waters on that form, and B3LYP-D4 relaxed the whole of the likeliest cluster in which the solute keeps its protons and ligands. Its vibrations are from one-sided differences of DFT's forces, less the potential's estimate of their anharmonic error. A solute X has the chemical potential of X(H₂O)₁₂, less that of (H₂O)₁₂ at a twelfth of the liquid's concentration. One minimum so stands for the liquid's many arrangements. Bound waters may come off as it relaxes, which leaves more than 12 outer ones, and those further ones are subtracted at water's own chemical potential. The solute's conformation isn't searched again among the waters, so it may keep an inner hydrogen bond that they would really open. A free ligand, or an ion with only water's ligands, usually has the mean of two or three independent searches. Any CCSD(T) value with outer waters is ωB97M-V's, plus what CCSD(T) changes in the reaction without them, in which each proton is for this counted as H₃O⁺ less H₂O. There is none if a species has another form among the waters.", "free_energies": "All methods share the terms for nuclear motion: a rigid rotor with B3LYP-D4's unscaled harmonic vibrations, from differences of its forces, with Grimme's free-rotor entropy for modes under about 100 cm⁻¹. Small imaginary wavenumbers, which waters' nearly free turns often give, count as real. The terms include the spin's multiplicity and the symmetry number, which for a complex and its clusters is that of its donors on the nearest ideal polyhedron, halved if it's chiral and its ligand isn't. A linear complex has the whole molecule's, if that is larger. Other forms, conformers and orbital degeneracy aren't counted. Solutes are at 1 mol/L, and water is the pure liquid.", "energies": "Final energies are single points by PySCF, in the def2-TZVPD basis with density fitting, in SMD's continuum of water at 25 °C, with SMD18's radii for Br and I and at least 2 Å for each metal. Elements past Kr have def2's scalar-relativistic core potentials, and there is no other relativity, no spin–orbit coupling and no counterpoise correction. The second continuum is C-PCM, with 1.2 times the van der Waals radii (1.32 Å for H, and at least 2.4 Å for metals) and no surface tensions. The values in a vacuum are on the same structures. There most ions with two or more negative charges don't bind their last electrons, which only the basis holds in. CCSD(T) is a composite estimate of its basis limit in a vacuum, with ωB97M-V's solvation energy added: Hartree–Fock in quadruple zeta, MP2's correlation extrapolated from triple and quadruple zeta (both by PySCF), and Psi4's DLPNO-CCSD(T) less its local MP2 in triple zeta, with its normal cut-offs, but for a tight one on pairs and looser ones on triples. The bases are jun-cc-pV(n+d)Z for H, B to F and Al to Cl, cc-pwCVnZ for the d block, and aug-cc-pwCVnZ less its highest diffuse shell for the heavier p block, with core potentials from Cu on. The d block's outer cores and the heavier p block's d shells are correlated, and other cores are frozen. On 14 small reactions of ours, the local approximation was 0.014 eV (0.6% of their mean size) from canonical CCSD(T) on average, and at most 0.04 eV (3%), and bound every complex a little too weakly. ωB97M-V was repeated in def2-QZVPPD, as a check of the basis. Psi4 repeated ωB97M-V as a second code, with PCMSolver's IEF-PCM on the same spheres, in the median of five tilings. It began from PySCF's orbitals in a small basis, and took from PySCF SMD's surface tensions and any core potentials' integrals.", "water": "With outer waters, a water molecule's chemical potential is the step from (H₂O)₁₂ to (H₂O)₁₃, by the means of about 16 searches of each. Without them, it's that of one molecule in the continuum, at 55.34 mol/L.", "properties": "Charges, spins and Wiberg's bond orders are of ωB97M-V's orbitals in SMD, in intrinsic atomic orbitals that are built on the free atoms' Hartree–Fock orbitals. The frontier levels are that calculation's too, where the lowest empty one is often a diffuse state, and the dipole is about the centre of mass.", "tests": "Of 464 species that were searched again with twice the starts, 13 came out over 14 kJ/mol lower with outer waters, which is 2.5 powers of ten in a constant, and 13 as much higher. The largest fall was 25 kJ/mol. Of 925 searches of outer waters on ions that had several, 1 ended over 25 kJ/mol above their middle one, or the lower of two. Such a stray is left out, but wouldn't be noticed in a complex with a ligand, which nearly always has only one. In 189 reactions with no outer waters, ωB97M-V/def2-QZVPPD was 2.9 kJ/mol from the main method on average (4.2% of their free energies' mean size). In 189 reactions with no outer waters, ωB97M-V by Psi4 was 0.9 kJ/mol from the main method on average (1.3% of their free energies' mean size).", "runs": "The runs below include those on rival forms, whose warnings needn't apply to the forms that are used."}, "results": [{"model": "with 12 outer waters", "equation": "[Ge(OH)₄] + C₆H₆O ⇌ [Ge(C₆H₅O)(OH)₃(H₂O)]", "known_error": "We found too few measured constants of this sort to check it. As a rough guide, this is the check of our binding constants. Against 553 binding constants that were measured, or follow from measured constants, ωB97M-V's values with 12 outer waters were 2.5 powers of ten off on average (50% of their mean size), with a mean error of +1.8.", "scatter": "Independent searches of one solute's outer waters scatter by about 6 kJ/mol, which here is a standard deviation of about 1.3 in the value.", "log₁₀ K of exchange": {"ωB97M-V": -2.4, "PBE0-D3(BJ)": -4.9, "r²SCAN-D4": -3.0, "CCSD(T)": -3.9}, "agreement": "The 4 methods agree in sign, and span 2.5, or 104% of ωB97M-V's value. They share the structures and the model of the water, whose errors aren't in that spread."}, {"model": "with no outer waters", "equation": "[Ge(OH)₄] + C₆H₆O ⇌ [Ge(C₆H₅O)(OH)₃(H₂O)]", "known_error": "We found too few measured constants of this sort to check it. As a rough guide, this is the check of our binding constants. Against 553 binding constants that were measured, or follow from measured constants, ωB97M-V's values with no outer waters were 9.3 powers of ten off on average (185% of their mean size), with a mean error of +9.3.", "log₁₀ K of exchange": {"ωB97M-V": -6.7, "PBE0-D3(BJ)": -7.6, "r²SCAN-D4": -6.4, "LC-ωPBE-D3(BJ)": -7.7, "CCSD(T)": -8.1}, "agreement": "The 5 methods agree in sign, and span 1.7, or 25% of ωB97M-V's value. They share the structures and the model of the water, whose errors aren't in that spread.", "in_another_continuum": {"ωB97M-V in C-PCM": -6.0}, "repeats": {"ωB97M-V": -6.71, "ωB97M-V/def2-QZVPPD": -7.0, "ωB97M-V by Psi4": -6.68}}], "free_energy's_parts_kJ_per_mol": {"ωB97M-V energy in a vacuum": -27.1, "ωB97M-V SMD solvation": 18.0, "B3LYP-D4 nuclear motion, with spin and symmetry": 47.4, "total with no outer waters": 38.3, "ωB97M-V change to the model with outer waters": -24.3, "total with 12 outer waters": 14.0}, "species": [{"species": "[Ge(OH)₄]", "spin": "singlet", "coordination_number": 4, "shape": "tetrahedral", "bonds_to_the_centre": [{"donor": "OH", "B3LYP-D4_lengths_Å": [1.774, 1.774, 1.774, 1.774], "ωB97M-V_bond_orders": [0.78, 0.78, 0.78, 0.78]}], "ωB97M-V_charges_e": {"Ge": 1.8, "OH, on average": -0.45}, "most_positive_proton": {"on": "O", "ωB97M-V_charge_e": 0.421, "B3LYP-D4_bond_length_Å": 0.971}, "ωB97M-V_levels_eV": {"highest filled": -11.522, "lowest empty": 0.445}, "ωB97M-V_dipole_D": 0.01, "ωB97M-V_SMD_solvation_energy_kJ_per_mol": -80.2, "CCSD_T1_diagnostic": 0.0129, "B3LYP-D4_zero_point_energy_kJ_per_mol": 140.5, "B3LYP-D4_symmetric_stretch_of_the_bonds_to_the_centre_cm⁻¹": 674, "symmetry_number": 12, "searched": {"relaxations by the learned potential": 264, "constitutions ranked by DFT": 5, "forms that DFT began to relax": 7}, "its_clusters_with_outer_waters": [{"hydrogen_bonds_given_to_the_outer_waters": 4, "hydrogen_bonds_taken_from_them": 3, "ωB97M-V_charge_on_them_e": 0.18, "B3LYP-D4_bonds_to_the_centre_Å": {"OH": [1.765, 1.769, 1.777, 1.778]}, "ωB97M-V_chemical_potential_less_that_with_no_outer_waters_kJ_per_mol": 5.1}, {"hydrogen_bonds_given_to_the_outer_waters": 4, "hydrogen_bonds_taken_from_them": 5, "ωB97M-V_charge_on_them_e": 0.08, "B3LYP-D4_bonds_to_the_centre_Å": {"OH": [1.765, 1.768, 1.78, 1.783]}, "ωB97M-V_chemical_potential_less_that_with_no_outer_waters_kJ_per_mol": 11.3}, {"hydrogen_bonds_given_to_the_outer_waters": 4, "hydrogen_bonds_taken_from_them": 5, "ωB97M-V_charge_on_them_e": 0.08, "B3LYP-D4_bonds_to_the_centre_Å": {"OH": [1.767, 1.77, 1.775, 1.782]}, "ωB97M-V_chemical_potential_less_that_with_no_outer_waters_kJ_per_mol": 9.2}]}, {"species": "C₆H₆O", "spin": "singlet", "most_positive_proton": {"on": "O", "ωB97M-V_charge_e": 0.419, "B3LYP-D4_bond_length_Å": 0.97}, "ωB97M-V_most_negative_donor's_charge_e": -0.57, "ωB97M-V_levels_eV": {"highest filled": -8.625, "lowest empty": 1.173}, "ωB97M-V_dipole_D": 1.96, "ωB97M-V_SMD_solvation_energy_kJ_per_mol": -23.2, "CCSD_T1_diagnostic": 0.0111, "B3LYP-D4_zero_point_energy_kJ_per_mol": 273.9, "symmetry_number": 1, "searched": {"relaxations by the learned potential": 132, "constitutions ranked by DFT": 1, "forms that DFT began to relax": 1}, "its_clusters_with_outer_waters": [{"hydrogen_bonds_given_to_the_outer_waters": 1, "hydrogen_bonds_taken_from_them": 2, "ωB97M-V_charge_on_them_e": 0.02, "ωB97M-V_chemical_potential_less_that_with_no_outer_waters_kJ_per_mol": 15.0}, {"hydrogen_bonds_given_to_the_outer_waters": 1, "hydrogen_bonds_taken_from_them": 2, "ωB97M-V_charge_on_them_e": 0.0, "ωB97M-V_chemical_potential_less_that_with_no_outer_waters_kJ_per_mol": 13.9}, {"hydrogen_bonds_given_to_the_outer_waters": 1, "hydrogen_bonds_taken_from_them": 2, "ωB97M-V_charge_on_them_e": 0.0, "ωB97M-V_chemical_potential_less_that_with_no_outer_waters_kJ_per_mol": 15.1}]}, {"species": "[Ge(C₆H₅O)(OH)₃(H₂O)]", "spin": "singlet", "coordination_number": 5, "shape": "trigonal bipyramidal", "opposite_each_other": ["H₂O and phenolic O of C₆H₅O"], "bonds_to_the_centre": [{"donor": "phenolic O of C₆H₅O", "B3LYP-D4_lengths_Å": [1.835], "ωB97M-V_bond_orders": [0.62]}, {"donor": "OH", "B3LYP-D4_lengths_Å": [1.783, 1.785, 1.788], "ωB97M-V_bond_orders": [0.76, 0.76, 0.75]}, {"donor": "H₂O", "B3LYP-D4_lengths_Å": [2.25], "ωB97M-V_bond_orders": [0.25]}], "ωB97M-V_charges_e": {"Ge": 1.74, "C₆H₅O": -0.54, "H₂O": 0.17, "OH, on average": -0.46}, "most_positive_proton": {"on": "O", "ωB97M-V_charge_e": 0.436, "B3LYP-D4_bond_length_Å": 0.972}, "ωB97M-V_levels_eV": {"highest filled": -8.501, "lowest empty": 0.572}, "ωB97M-V_dipole_D": 5.06, "ωB97M-V_SMD_solvation_energy_kJ_per_mol": -85.4, "CCSD_T1_diagnostic": 0.0122, "B3LYP-D4_zero_point_energy_kJ_per_mol": 420.1, "symmetry_number": 3, "searched": {"relaxations by the learned potential": 176, "constitutions ranked by DFT": 7, "forms that DFT began to relax": 9}, "other_forms": [{"form": "[Ge(C₆H₅O)(OH)₃]", "spin": "singlet", "shape": "tetrahedral", "donors": {"phenolic O of C₆H₅O": 1, "OH": 3}, "free_energy_above_it_with_no_outer_waters_kJ_per_mol": {"ωB97M-V": -17.0, "PBE0-D3(BJ)": -21.1, "r²SCAN-D4": -13.9, "LC-ωPBE-D3(BJ)": -23.3}}], "B3LYP-D4_harmonic_wavenumbers_cm⁻¹": "21i 27 63 74 124 145 151 211 226 232 237 264 269 289 297 310 333 424 469 522 539 599 617 641 662 690 694 707 779 836 871 916 934 954 995 1006 1015 1018 1043 1092 1150 1171 1272 1317 1360 1478 1513 1571 1630 1646 3174 3181 3192 3198 3203 3737 3771 3776 3786 3813", "B3LYP-D4_atoms_Å": "Ge 0.000 0.000 0.000; O 1.674 -0.362 0.657; C 2.048 -1.227 1.637; C 1.136 -1.967 2.409; C 1.605 -2.830 3.405; C 2.975 -2.971 3.647; C 3.881 -2.232 2.875; C 3.426 -1.367 1.879; H 0.063 -1.872 2.237; H 0.883 -3.399 3.998; H 3.334 -3.646 4.427; H 4.956 -2.328 3.050; H 4.128 -0.788 1.274; O -1.997 0.506 -0.904; O -0.829 0.687 1.428; O -0.421 -1.655 -0.512; O 0.553 1.146 -1.251; H -2.535 1.058 -0.311; H -1.308 -1.683 -0.906; H -1.918 1.011 -1.731; H 1.523 1.199 -1.245; H -0.235 0.697 2.196", "forms_compared_with_outer_waters": {"about": "Each is from its own search, and as DFT left it. Their free energies are by ωB97M-V and the learned potential's vibrations, and are unsure by about 10 kJ/mol. ", "forms": [{"form": "[Ge(C₆H₅O)(OH)₃(H₂O)]", "spin": "singlet", "shape": "trigonal bipyramidal", "donors": {"phenolic O of C₆H₅O": 1, "H₂O": 1, "OH": 3}, "free_energy_kJ_per_mol": 0}, {"form": "[Ge(C₆H₅O)(OH)₃]", "spin": "singlet", "shape": "tetrahedral", "donors": {"phenolic O of C₆H₅O": 1, "OH": 3}, "free_energy_kJ_per_mol": 7}]}, "its_clusters_with_outer_waters": [{"hydrogen_bonds_given_to_the_outer_waters": 5, "hydrogen_bonds_taken_from_them": 6, "ωB97M-V_charge_on_them_e": 0.06, "B3LYP-D4_bonds_to_the_centre_Å": {"phenolic O of C₆H₅O": [1.886], "OH": [1.787, 1.797, 1.8], "H₂O": [2.058]}, "ωB97M-V_chemical_potential_less_that_with_no_outer_waters_kJ_per_mol": -1.1}], "the_first_cluster's_B3LYP-D4_atoms_Å": "Ge 0.000 0.000 0.000; O 1.590 -0.650 0.779; C 1.769 -1.251 1.978; C 0.708 -1.707 2.782; C 0.972 -2.304 4.018; C 2.284 -2.460 4.476; C 3.340 -2.008 3.676; C 3.090 -1.409 2.439; H -0.323 -1.593 2.444; H 0.134 -2.650 4.630; H 2.482 -2.927 5.443; H 4.373 -2.121 4.016; H 3.913 -1.052 1.815; O -1.700 0.760 -0.877; O -0.347 1.197 1.299; O -0.804 -1.595 -0.030; O 0.854 0.523 -1.492; H -2.312 1.211 -0.227; H -1.385 -1.707 -0.827; H -1.659 1.330 -1.695; H 1.831 0.340 -1.447; H 0.348 1.232 1.999; O 0.734 -3.890 0.041; H 1.230 -3.850 0.872; H 0.212 -3.053 0.033; O -0.029 3.819 0.341; H -0.199 2.904 0.663; H 0.255 3.691 -0.595; O -1.683 2.243 -3.112; H -0.867 2.776 -2.960; H -2.413 2.875 -3.195; O -3.067 1.932 1.087; H -2.228 1.773 1.563; H -3.032 2.892 0.853; O 2.498 3.664 1.550; H 1.629 3.839 1.120; H 2.292 2.948 2.189; O -2.671 4.538 0.269; H -1.691 4.399 0.290; H -2.844 5.236 0.919; O 0.711 3.138 -2.225; H 1.506 3.430 -2.696; H 0.863 2.189 -1.983; O 4.120 2.725 -0.438; H 3.524 3.065 0.281; H 3.922 3.281 -1.207; O 1.606 1.614 3.242; H 1.275 1.866 4.119; H 2.168 0.836 3.396; O 3.503 0.112 -1.057; H 3.104 -0.251 -0.239; H 3.756 1.039 -0.822; O -2.128 -2.068 -2.373; H -3.041 -1.746 -2.414; H -1.610 -1.439 -2.938; O -0.534 -0.297 -3.768; H -1.072 0.515 -3.840; H 0.063 -0.084 -3.015"}], "run_times": ["a search by a learned potential (OrbMol-v2, with a cheap continuum), with single points by B3LYP-D4 in C-PCM water in PySCF, 3 runs (3 to 13 atoms): 18 to 106 s each on 8 vCPUs (AMD EPYC, Intel Xeon).", "relaxation of the likeliest forms by B3LYP-D4 in C-PCM water, in PySCF, 4 runs (3 to 13 atoms): 17 to 182 s each on 4 vCPUs (AMD EPYC).", "a search by a learned potential (OrbMol-v2, with a cheap continuum), with single points and forces by B3LYP-D4 in C-PCM water in PySCF, 2 runs (15 to 25 atoms): 105 to 609 s each on 8 vCPUs (AMD EPYC).", "vibrations by B3LYP-D4 in C-PCM water, in PySCF, 3 runs (3 to 13 atoms): 5 to 254 s each on 4 vCPUs (AMD EPYC).", "def2-TZVPD single points in PySCF, in four functionals in SMD water, and in ωB97M-V also in C-PCM and a vacuum, 10 runs (3 to 22 atoms): 11 to 639 s each on 4 vCPUs (AMD EPYC, Intel Xeon).", "a search for forms with more bound waters by a learned potential (OrbMol-v2, with a cheap continuum), with single points by B3LYP-D4 in C-PCM water in PySCF, 2 runs (15 to 25 atoms): 37 to 83 s each on 8 vCPUs (AMD EPYC, Intel Xeon).", "a search of outer waters by a learned potential (OrbMol-v2, with a cheap continuum), 8 runs (45 to 58 atoms): 474 to 3,145 s each on 32 vCPUs (AMD EPYC, Intel Xeon).", "relaxation with outer waters by B3LYP-D4 in C-PCM water, in PySCF, 8 runs (45 to 58 atoms): 419 to 1,622 s each on 16 vCPUs (AMD EPYC, Intel Xeon).", "vibrations with outer waters by B3LYP-D4 in C-PCM water, in PySCF, 9 runs (45 to 58 atoms): 1,588 to 2,286 s each on 32 vCPUs (AMD EPYC).", "def2-TZVPD single points in PySCF, in three functionals in SMD water, 6 runs (45 to 49 atoms): 527 to 1,460 s each on 16 vCPUs (AMD EPYC, Intel Xeon).", "relaxation of the likeliest forms by B3LYP-D4 in C-PCM water, in PySCF (25 atoms): 915 s on 8 vCPUs (AMD EPYC).", "vibrations by B3LYP-D4 in C-PCM water, in PySCF, 2 runs (19 to 22 atoms): 233 to 576 s each on 16 vCPUs (AMD EPYC).", "def2-TZVPD single points in PySCF, in three functionals in SMD water, 2 runs (55 to 58 atoms): 753 to 785 s each on 32 vCPUs (AMD EPYC, Intel Xeon).", "ωB97M-V/def2-QZVPPD single point in SMD water, in PySCF, 3 runs (3 to 13 atoms): 8 to 120 s each on 4 vCPUs (AMD EPYC, Intel Xeon).", "ωB97M-V/def2-QZVPPD single point in SMD water, in PySCF (22 atoms): 196 s on 16 vCPUs (AMD EPYC)."]}